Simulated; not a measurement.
{"formula": "BaSr2MgSi2O8", "space_group": "P-3m1", "property": "point defect", "of": {"defect": "O vacancy", "site": ["O", "6i", 0.1751, 0.8249, 0.6771]}, "method": {"name": "r²SCAN supercell at one k-point, searched from several starting structures in PBEsol, corrected for its size, and set against HSE06's band edges", "program": "VASP 6.6.1, with our DFT code for the band edges and the permittivity, and pydefect 0.10.1 for the correction", "known_error": "Seven anion vacancies' levels were 0.6 eV from measured ones on average; formation energies were 0.5 eV off for Schottky and Frenkel pairs, nearly all in halides, and a like calculation of neutral oxygen vacancies was 0.8 eV off."}, "notes": ["Charges from +2 to −2 were calculated, in a supercell of 84 atoms whose images lie 9.5 Å apart. There, at one mean-value k-point, away from Γ, VASP relaxed twelve defect structures with PBEsol, and then, with r²SCAN, the best at each charge that the defect held. A relaxation stops, often at its first step in the second functional, once it is predicted to gain under 4 meV more in the first or 8 meV in the second, and that gain is counted. One that runs out of steps may have up to 50 meV left. The size correction (after Kumagai and Oba) uses a static permittivity of 9.8 to 18.4 by axis. Of two sites it is on the one that is lowest at a charge of +2, by 1.23 eV in PBEsol. Its other charges were started only there, and on another site its levels may differ.", "The remaining notes are on the crystal's structure and ground state.", "The gap in r²SCAN is typically 20 to 30% too narrow, by our tests."], "caution": "Some of these results are doubtful; see the notes after them.", "values": {"host_band_gap_eV": 6.66, "stable_charges": [2, 0, -2], "further_charges_may_be_stable": true, "transition_levels": [{"charges": "+2/0", "above_valence_band_eV": 3.39, "below_conduction_band_eV": 3.27}, {"charges": "0/-2", "above_valence_band_eV": 6.32, "below_conduction_band_eV": 0.34}], "formation_energy_with_fermi_level_at_valence_band_top_eV": {"+2": -5.48, "+1": -1.86, "0": 1.31, "-1": 7.67, "-2": 13.95}, "formation_energy_with_fermi_level_in_mid_gap_eV": 1.18, "growth_for_these_energies": {"favours_the_defect": "most", "chemical_potentials_from_elements_at_0_K_eV": {"O": -5.15}, "in_equilibrium_with": ["solid MgO from the Materials Project", "solid BaSrSiO₄ (structure by analogy)", "solid BaSi₂ from the Materials Project", "solid Sr₂SiO₄ from the Materials Project"]}, "opposite_growth": {"chemical_potentials_from_elements_at_0_K_eV": {"O": -1.1}, "in_equilibrium_with": ["O₂ gas at 1000 K and 1 bar"], "adds_to_formation_energy_eV": 4.05}, "capture_of_a_carrier": {"charge_before": 1, "captures": "electron", "zero_phonon_line_eV": 3.5, "relaxation_energy_eV": 1.45, "mean_phonon_energy_meV": 68, "huang_rhys_factor": 21.3, "classical_barrier_to_nonradiative_capture_eV": 0.72, "emission_peak_if_radiative_eV": 2.05, "emission_width_at_300_K_eV": 0.79}}, "structure": {"cell": {"a": 5.495, "c": 7.02}, "sites": [["Ba", "1a", 0, 0, 0], ["Sr", "2d", "1/3", "2/3", 0.3381], ["Mg", "1b", 0, 0, 0.5], ["Si", "2d", "1/3", "2/3", 0.7706], ["O", "2d", "1/3", "2/3", 0.9988], ["O", "6i", 0.1751, 0.8249, 0.6771]], "relaxed_in": "r²SCAN", "starting_structure": "a calculated one from the Materials Project"}, "ground_state": {"method": "r²SCAN", "program": "our DFT code", "energy_above_hull_meV_per_atom": 0, "magnetic_order": "none"}, "notes_on_the_results": {"notes": ["Aligned by the mean electrostatic potential, HSE06's valence-band top lies 0.80 eV below r²SCAN's, and its conduction-band bottom 0.13 eV above r²SCAN's, whose gap is 5.74 eV with the supercell's settings. Unless it is said below, a deep level stays put while those edges move, so its depth changes by that edge's shift.", "The level (+2/0) takes more than one electron at once (negative U), and there the charge +1 lies 0.23 eV higher. The level (0/−2) takes more than one electron at once, but there the charge −1 lies 0.04 eV higher, so near that a negative U isn't shown.", "At a charge of +2, its nearest Si (at first 1.64 Å away) moves about 0.9 Å outwards. At a charge of 0, its nearest Si (at first 1.64 Å away) moves about 0.15 Å inwards. At a charge of −2, one O atom nearby moves 1.2 Å away from the site, and then has 1 Si at 1.71 Å and 1 Sr at 2.48 Å, while one other O atom moves 0.6 Å towards the site.", "At a charge of +1 the defect can capture an electron from the conduction-band bottom, which frees 3.50 eV. The atoms then move, by 2.6 amu^½ Å in mass-weighted distance, and give 1.45 eV to phonons, so the emission peaks at 2.05 eV. Of that relaxation, 0.47 eV is the correction for the cell's size, mostly for the ions' polarisation beyond it. The motion and its forces are only those within the cell. By the forces that set off that motion, the phonons' mean energy is 68 meV, and so the Huang–Rhys factor is 21. That makes the band 0.74 eV wide at half its height in the cold, and 0.79 eV at 300 K. The two states' parabolas cross 0.72 eV up, which is the classical barrier to capture without light. Any error in HSE06's gap passes into these energies. This capture is at the level (+1/0), 3.17 eV above the valence-band top and 3.50 eV below the conduction-band bottom. That isn't among the levels above, since the state at a charge of +1 misses being stable by 0.23 eV where it comes nearest. In that state, with one unpaired electron and 82% of the atoms' spin on one Si and three O, its nearest Si (at first 1.64 Å away) moves about 0.05 Å outwards. Stiff modes rule the phonons' mean energy, so the Huang–Rhys factor is a lower bound. In our tests in GaN, this method's emission peaks were 0.15 to 0.9 eV too low.", "A separate search, for the crystal's neutral vacancies, which our DFT code relaxed from a learned potential's guesses, found this defect lower, with a formation energy at the valence-band top of 0.79 eV at a charge of 0, though perhaps on another site. So a stable charge or a level may be missing or wrong here.", "O₂ is taken as no richer than at 1000 K and 1 bar, and all else is at 0 K. With the Fermi level less than 2.74 eV above the valence-band top its energy is below zero, so it would form until it had pushed the Fermi level back.", "Only the nearest neighbours are listed, so longer bonds may be left out. HSE06 often makes so wide a gap too narrow, by a few tenths of an eV or, in the widest, by over 2 eV, so levels may lie further from one edge or both than is given, and one just inside the true gap may be missed. The edges' error also passes into the formation energies of charged states, and of those with a shallow or localised carrier."]}, "run_times": {"this_property": ["Our DFT code, r²SCAN single point (14 atoms, 72 k-points): 6 s on 4 vCPUs (AMD EPYC).", "Our DFT code, HSE06 single point (14 atoms, 36 k-points): 16 s on 16 vCPUs (AMD EPYC).", "Our DFT code, r²SCAN single point with band energies (14 atoms, 108 k-points, bands at 4 k-points): 10 s on 4 vCPUs (AMD EPYC).", "Our DFT code, r²SCAN DFPT Γ-point phonons, permittivity and Born charges with their ground state (14 atoms, 72 k-points, further k-points of its own for the field's response): 21 s on 16 vCPUs (AMD EPYC).", "pydefect, finite-size charge corrections, 14 runs: 2 to 5 s each on 4 vCPUs, summing to 49 s.", "Its runs, timed or not, include those on the perfect crystal, and any on an element, but not those behind its hull of competing phases."]}}